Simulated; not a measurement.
{"formula": "NbIrSi", "space_group": "P2_1/m", "property": "orbital make-up of the electronic states", "method": {"name": "r²SCAN, with Löwdin's projections of the states", "program": "our DFT code", "known_error": "In our tests on 61 crystals, our DFT code and VASP agreed within 0.05 eV on a centre and 1 point on a share nine times in ten, but another choice of orbitals often changes a share by 10 to 60% of itself, and typically moves a centre by 0.1 eV, or by 0.3 for an early metal's d and 0.7 for a metal's p."}, "notes": ["Our DFT code projects the states on free atoms' orbitals, made orthogonal by Löwdin's method, and our own script averages over energy, so counts and shares are approximate.", "A shell's centre is the mean energy of the middle 80% of its filled states, over all its element's atoms, and its marks are the means around their 10% and 90% points. Its count includes its share of the bonds, so a formally empty shell has one too.", "Energies are from the Fermi level, and states are counted down to −12 eV, or −17 for Nb 4d and Si 3p. A shell may have gaps between its marks, so its centre is a mean and needn't be a level. Weight in a distant band can pull a mark far out, and the centre too.", "Densities of states are of both spins, and are converged to about 5%, except beside narrow peaks and in dips. Those at the Fermi level are averaged over about 0.1 eV, so beside a steep edge they take in its tail.", "The rest of the states lies in shells that aren't named, such as most elements' outer s, or in no orbital, as between the atoms. Most metals' empty p shells aren't projected on, so their neighbours' counts and shares take in part of that weight.", "These states are calculated without spin–orbit coupling, which would split Ir 5d."], "structure": {"cell": {"a": 6.412, "b": 3.8, "c": 10.969, "beta": 90.63}, "sites": [["Nb", "2e", 0.0181, 0.25, 0.2092], ["Nb", "2e", 0.529, 0.25, 0.1159], ["Nb", "2e", 0.6504, 0.25, 0.4234], ["Ir", "2e", 0.0172, 0.25, 0.5923], ["Ir", "2e", 0.1461, 0.25, 0.9587], ["Ir", "2e", 0.6373, 0.25, 0.7073], ["Si", "2e", 0.2361, 0.25, 0.4148], ["Si", "2e", 0.2738, 0.25, 0.7507], ["Si", "2e", 0.7644, 0.25, 0.9159]], "relaxed_in": "r²SCAN", "starting_structure": "a calculated one from the Alexandria database"}, "values": {"filled_shells": {"Nb 4d": {"electrons_per_atom": 4.3, "centre_eV": -2.9, "lower_mark_eV": -6.9, "upper_mark_eV": -0.6}, "Ir 5d": {"electrons_per_atom": 8.0, "centre_eV": -3.78, "lower_mark_eV": -6.4, "upper_mark_eV": -1.3}, "Si 3p": {"electrons_per_atom": 2.9, "centre_eV": -4.54, "lower_mark_eV": -7.0, "upper_mark_eV": -1.5}}, "states_at_the_fermi_level_per_eV_per_atom": 0.4, "mean_states_per_eV_per_atom_in_ranges_from_the_fermi_level": {"−1.5 to 0 eV": 0.58, "−0.3 to 0 eV": 0.45, "0 to 0.3 eV": 0.36, "0 to 1.5 eV": 0.59}, "shares_at_the_fermi_level_percent": {"Nb 4d": 59, "Ir 5d": 27, "Si 3p": 6, "the rest": 7}, "states_at_the_fermi_level_per_eV_per_atom_of_its_element": {"Nb 4d": 0.71, "Ir 5d": 0.32, "Si 3p": 0.076}}, "ground_state": {"method": "r²SCAN", "program": "our DFT code", "energy_above_hull_meV_per_atom": 50, "magnetic_order": "none"}, "notes_on_the_results": {"notes": ["Within 1.5 eV of the Fermi level the density of states, per eV and atom and averaged over about 0.1 eV, is highest (0.82) at the upper end of that range. Within 1.5 eV of the Fermi level it is lowest (0.35) at +0.10 eV.", "The remaining notes are on the crystal's structure and ground state.", "The crystal lies 50 meV per atom above another structure of this formula, a measured one (COD 7222610) in space group Pnma."]}, "run_times": {"this_property": ["Our DFT code, r²SCAN single point with density of states (18 atoms, 216 k-points, 1,020-point k-mesh for the density of states): 1.9 min on 16 vCPUs (Intel Xeon)."]}}